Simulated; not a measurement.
{"formula": "SrV2O6", "space_group": "C2/m", "property": "effective masses", "method": {"name": "r²SCAN without spin–orbit coupling or phonons, as the bare bands' conductivity masses, averaged over each edge's carriers at 300 K", "program": "The DFT code and BoltzTraP2 26.3.1", "known_error": "In our tests against HSE06 with spin–orbit coupling, r²SCAN's mean masses were 8% off for the electrons of 12 semiconductors and 13% off for the holes of nine, which were mostly too light."}, "notes": ["A carrier's mass is the harmonic mean over directions.", "The distance to the next band is the least at one k-point, among the states within 0.1 eV of the edge.", "Coordinates of k are in the reciprocal axes of the conventional cell.", "The remaining notes are on the crystal's structure and ground state.", "In our tests on thirteen oxides of pentavalent V, the gap in r²SCAN was from 13% narrower than the measured one to 30% wider, and more often wider."], "values": {"electron_mass_mₑ": 3.0, "electron_masses_by_direction_mₑ": {"along b": 1.5, "at 5° from [101]": 3.2, "at 19° from [10−1]": 39}, "electron_density_of_states_mass_mₑ": 5.8, "effective_density_of_conduction_states_at_300_K_per_cm3": 3.5e+20, "conduction_bottom_at": "zone-boundary point k = (1, 0, 0)", "distance_to_the_next_conduction_band_eV": 0.12, "hole_mass_mₑ": 2.1, "hole_masses_by_direction_mₑ": {"at 5° from a": 1.1, "at 5° from the normal to the ab plane": 2.8, "along b": 6.3}, "hole_density_of_states_mass_mₑ": 4.0, "effective_density_of_valence_states_at_300_K_per_cm3": 2e+20, "valence_top_at": "zone-boundary point k = (0.5, 0.5, 0)", "distance_to_the_next_valence_band_eV": 0.21}, "structure": {"cell": {"a": 9.298, "b": 3.635, "c": 7.397, "beta": 109.35}, "sites": [["Sr", "2a", 0, 0, 0], ["V", "4i", 0.1858, 0, 0.6307], ["O", "4i", 0.0244, 0, 0.6794], ["O", "4i", 0.3019, 0, 0.4355], ["O", "4i", 0.3184, 0, 0.8488]], "relaxed_in": "r²SCAN", "starting_structure": "a calculated one from the Alexandria database"}, "ground_state": {"method": "r²SCAN", "program": "dft", "energy_above_hull_meV_per_atom": 33, "magnetic_order": "none"}, "notes_on_the_results": {"notes": ["The remaining notes are on the crystal's structure and ground state.", "The crystal lies 33 meV per atom above another structure of this formula, a measured one (COD 1540209) in space group Pnma."]}, "run_times": {"this_property": ["r²SCAN single point with band energies (9 atoms, 100 k-points, bands at 134 k-points): 12 s on 4 vCPUs (AMD EPYC).", "r²SCAN single point with band energies, 4 runs (9 atoms, 100 k-points): from 7 s (bands at 263 k-points) to 11 s (bands at 320 k-points) on 16 vCPUs, summing to 35 s.", "BoltzTraP2, band interpolation and Boltzmann transport (9 atoms, 5 bands, 658 irreducible k-points): 15 s on 4 vCPUs (AMD EPYC).", "Together these used 11 vCPU-minutes."]}}